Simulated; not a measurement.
{"formula": "Ga2SeS2", "space_group": "Cc", "property": "band gap under pressure", "method": {"name": "r²SCAN, from cells of slightly less and more volume with the shape and atoms relaxed, at 0 K", "program": "dft", "known_error": "In our tests of r²SCAN on nine mostly stiff crystals without moments, the gap's dE/d ln V was on average 1.0 eV from the measured one and its dE/dP 7 meV per GPa, though a soft crystal's error per GPa can be many times that."}, "notes": ["The remaining notes are on the crystal's structure and ground state.", "The gap in r²SCAN is typically 20 to 30% too narrow, by our tests."], "structure": {"cell": {"a": 11.419, "b": 6.621, "c": 7.08, "beta": 120.85}, "sites": [["Ga", "4a", 0, 0.0682, 0], ["Ga", "4a", 0.1609, 0.4087, 0.4872], ["Se", "4a", 0.2105, 0.0923, 0.6526], ["S", "4a", 0.0343, 0.4093, 0.1055], ["S", "4a", 0.3655, 0.4172, 0.1183]], "relaxed_in": "r²SCAN", "starting_structure": "a calculated one from the Open Quantum Materials Database"}, "values": {"gap_slope_with_pressure_meV_per_GPa": 41.7, "gap_slope_with_log_volume_eV": -1.44, "least_direct_gap_slope_with_log_volume_eV": -1.35, "hydrostatic_bulk_modulus_GPa": 34.7}, "ground_state": {"method": "r²SCAN", "program": "dft", "energy_above_hull_meV_per_atom": 13, "band_gap_eV": 1.68, "magnetic_order": "none"}, "notes_on_the_results": {"notes": ["With 2% less and more volume (steps of 0.02 in ln V), and the shape and atoms relaxed, the pressure changes by +0.73 and −0.65 GPa, which is a bulk modulus of 34.7 GPa. Each 1% of volume changes a by 0.44%, b by 0.42% and c by 0.18%, and the angles too.", "The r²SCAN gap changes by +29 meV when squeezed and by −28 meV when stretched, so dE/d ln V is −1.44 eV and dE/dP is 41.7 meV per GPa.", "The least direct gap changes by +27 meV when squeezed and by −27 meV when stretched, so its dE/d ln V is −1.35 eV and its dE/dP is 39.0 meV per GPa.", "The remaining notes are on the crystal's structure and ground state.", "The crystal lies 13 meV per atom above another structure of this formula, one built by analogy with a form of Ga₂TeS₂, in space group I4_1md."]}, "run_times": {"this_property": ["r²SCAN relaxation in a fixed cell, 9 runs (10 atoms, 180 k-points): from 14 s (4 steps) to 59 s (5 steps) on 16 vCPUs, summing to 4.5 min.", "r²SCAN single point with band energies, 3 runs (10 atoms, 48 k-points): from 26 s (bands at 55 k-points) to 28 s (bands at 56 k-points) on 4 vCPUs (Intel Xeon), summing to 81 s.", "Together these used 78 vCPU-minutes."]}}